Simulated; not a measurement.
{"material": "amorphous Sc₀.₉Ti₀.₁O₁.₅₅ on GaN", "family": "amorphous insulators on GaN and silicon carbide", "design": {"channel": "GaN", "host": "Sc", "guest": "Ti", "share": 0.1, "nitrogen": 0}, "what": "one periodic stack of amorphous Sc₀.₉Ti₀.₁O₁.₅₅ and GaN(0001), with two interfaces", "formula": "Ga120Sc40Ti4H18N120O77", "method": "Quenched from the melt with the learned potential PET-MAD, and partly relaxed in r²SCAN with the channel's inner planes held. The barriers use this stack's line-up, HSE06 edges for the channel, and dielectric-dependent PBE0 edges for the vibrating glass. The channel is two mirrored halves, whose backs are capped with hydrogen and face each other across a gap.", "check_against_measurements": {"summary": "Barriers for holes were compared with 18 photoemission values from three groups, mostly of simple oxides on GaN. A change of insulator within one group's values was 0.63 eV off, against 1.03 eV for predicting no change, but among the metal oxides alone it was hardly better than predicting no change. Barriers for electrons failed the same check (1.6 eV off, no better than no change), and oxynitrides, the interface's own dipole and the other properties are unchecked.", "properties": {"barrier for holes": {"bar": "missed, with an error in a change of 0.63 eV, where 0.5 was allowed and predicting no change gives 1.03", "least_change_taken_as_resolved": "0.65 eV"}}, "failed": {"barrier for electrons": "an error in a change of 1.63 eV, against a bar of 0.50 and 1.60 for predicting no change"}}, "known_limit": "Against 12 measured cases on GaN and SiC, ten of this method's conduction edges were within about 0.8 eV, as often high as low. MgO's was about 3 eV too low, and that of an oxide of Al and Ti 1.5 eV too high. So a change in the barrier for electrons between insulators was no better than predicting none.", "caveats": ["By our own rule, a cell is partly crystallised if its cations' strongest Bragg peak is over half a perfect crystal's. Glassy ones have 0.15 to 0.4 of it, and some lie between.", "The hybrid's gaps of these glasses can miss those of real films by about 2 eV either way. Silica's is 9.9 eV against a measured 8.9 (Afanas'ev and Stesmans, 2000), and MgO's barriers on GaN are 2.3 eV for holes and 0.1 for electrons, against a measured 1.2 and 2.8 (Supardan and colleagues, 2019)."], "quench_ps": 13.8, "partly_crystallised": false, "strongest_bragg_peak_of_the_cations": 0.387, "barriers_ev": {"electrons": 1.569, "holes": 1.149}, "r2scan_gap_at_one_k_point_ev": 2.379, "largest_force_left_ev_angstrom": 0.098, "structure_from_learned_potential": {"lattice_angstrom": [[9.567, 5.524, 0.0], [-9.567, 5.524, 0.0], [0.0, 0.0, 46.187]], "sites_fractional": [["Ga", 0.0032, 0.5017, 0.6079], ["Ga", 0.1696, 0.8363, 0.6075], ["Ga", 0.0042, 0.0037, 0.6066], ["Ga", 0.1701, 0.3372, 0.6098], ["Ga", 0.3363, 0.6686, 0.6066], ["Ga", 0.337, 0.1699, 0.6074], ["Ga", 0.5022, 0.5026, 0.6074], ["Ga", 0.6701, 0.8371, 0.6065], ["Ga", 0.5022, 0.0016, 0.607], ["Ga", 0.6702, 0.3366, 0.6055], ["Ga", 0.8374, 0.6702, 0.6071], ["Ga", 0.8379, 0.169, 0.6074], ["N", 0.169, 0.669, 0.5938], ["N", 0.3358, 0.0028, 0.5936], ["N", 0.171, 0.1718, 0.5941], ["N", 0.3347, 0.5015, 0.5937], ["N", 0.5014, 0.8352, 0.593], ["N", 0.5025, 0.3356, 0.5932], ["N", 0.6695, 0.6689, 0.5938], ["N", 0.8379, 0.0032, 0.5929], ["N", 0.6696, 0.1681, 0.5934], ["N", 0.8377, 0.5029, 0.5932], ["N", 0.0041, 0.837, 0.5933], ["N", 0.0045, 0.3363, 0.5943], ["Ga", 0.1668, 0.6669, 0.5514], ["Ga", 0.3335, 0.0004, 0.5513], ["Ga", 0.1674, 0.1679, 0.5516], ["Ga", 0.333, 0.4996, 0.5515], ["Ga", 0.5, 0.8335, 0.551], ["Ga", 0.5, 0.3335, 0.5511], ["Ga", 0.667, 0.6668, 0.5514], ["Ga", 0.834, 0.0006, 0.551], ["Ga", 0.6672, 0.1666, 0.5512], ["Ga", 0.8344, 0.5006, 0.5511], ["Ga", 0.0006, 0.8339, 0.5512], ["Ga", 0.0011, 0.3338, 0.5518], ["N", 0.0, 0.5, 0.5374], ["N", 0.1667, 0.8333, 0.5374], ["N", 0.0, 0.0, 0.5374], ["N", 0.1667, 0.3333, 0.5374], ["N", 0.3333, 0.6667, 0.5374], ["N", 0.3333, 0.1667, 0.5374], ["N", 0.5, 0.5, 0.5374], ["N", 0.6667, 0.8333, 0.5374], ["N", 0.5, 0.0, 0.5374], ["N", 0.6667, 0.3333, 0.5374], ["N", 0.8333, 0.6667, 0.5374], ["N", 0.8333, 0.1667, 0.5374], ["Ga", 0.0, 0.5, 0.495], ["Ga", 0.1667, 0.8333, 0.495], ["Ga", 0.0, 0.0, 0.495], ["Ga", 0.1667, 0.3333, 0.495], ["Ga", 0.3333, 0.6667, 0.495], ["Ga", 0.3333, 0.1667, 0.495], ["Ga", 0.5, 0.5, 0.495], ["Ga", 0.6667, 0.8333, 0.495], ["Ga", 0.5, 0.0, 0.495], ["Ga", 0.6667, 0.3333, 0.495], ["Ga", 0.8333, 0.6667, 0.495], ["Ga", 0.8333, 0.1667, 0.495], ["N", 0.1667, 0.6667, 0.4812], ["N", 0.3333, 1.0, 0.4812], ["N", 0.1667, 0.1667, 0.4812], ["N", 0.3333, 0.5, 0.4812], ["N", 0.5, 0.8333, 0.4812], ["N", 0.5, 0.3333, 0.4812], ["N", 0.6667, 0.6667, 0.4812], ["N", 0.8333, 1.0, 0.4812], ["N", 0.6667, 0.1667, 0.4812], ["N", 0.8333, 0.5, 0.4812], ["N", 0.0, 0.8333, 0.4812], ["N", 1.0, 0.3333, 0.4812], ["Ga", 0.1667, 0.6667, 0.4388], ["Ga", 0.3333, 1.0, 0.4388], ["Ga", 0.1667, 0.1667, 0.4388], ["Ga", 0.3333, 0.5, 0.4388], ["Ga", 0.5, 0.8333, 0.4388], ["Ga", 0.5, 0.3333, 0.4388], ["Ga", 0.6667, 0.6667, 0.4388], ["Ga", 0.8333, 1.0, 0.4388], ["Ga", 0.6667, 0.1667, 0.4388], ["Ga", 0.8333, 0.5, 0.4388], ["Ga", 0.0, 0.8333, 0.4388], ["Ga", 1.0, 0.3333, 0.4388], ["N", 0.0, 0.5, 0.4249], ["N", 0.1667, 0.8333, 0.4249], ["N", 0.0, 0.0, 0.4249], ["N", 0.1667, 0.3333, 0.4249], ["N", 0.3333, 0.6667, 0.4249], ["N", 0.3333, 0.1667, 0.4249], ["N", 0.5, 0.5, 0.4249], ["N", 0.6667, 0.8333, 0.4249], ["N", 0.5, 0.0, 0.4249], ["N", 0.6667, 0.3333, 0.4249], ["N", 0.8333, 0.6667, 0.4249], ["N", 0.8333, 0.1667, 0.4249], ["Ga", 0.0, 0.5, 0.3825], ["Ga", 0.1667, 0.8333, 0.3825], ["Ga", 0.0, 0.0, 0.3825], ["Ga", 0.1667, 0.3333, 0.3825], ["Ga", 0.3333, 0.6667, 0.3825], ["Ga", 0.3333, 0.1667, 0.3825], ["Ga", 0.5, 0.5, 0.3825], ["Ga", 0.6667, 0.8333, 0.3825], ["Ga", 0.5, 0.0, 0.3825], ["Ga", 0.6667, 0.3333, 0.3825], ["Ga", 0.8333, 0.6667, 0.3825], ["Ga", 0.8333, 0.1667, 0.3825], ["N", 0.1667, 0.6667, 0.3687], ["N", 0.3333, 1.0, 0.3687], ["N", 0.1667, 0.1667, 0.3687], ["N", 0.3333, 0.5, 0.3687], ["N", 0.5, 0.8333, 0.3687], ["N", 0.5, 0.3333, 0.3687], ["N", 0.6667, 0.6667, 0.3687], ["N", 0.8333, 1.0, 0.3687], ["N", 0.6667, 0.1667, 0.3687], ["N", 0.8333, 0.5, 0.3687], ["N", 0.0, 0.8333, 0.3687], ["N", 1.0, 0.3333, 0.3687], ["H", 0.3333, 1.0, 0.3466], ["H", 0.1667, 0.1667, 0.3466], ["H", 0.3333, 0.5, 0.3466], ["H", 0.5, 0.8333, 0.3466], ["H", 0.6667, 0.6667, 0.3466], ["H", 0.6667, 0.1667, 0.3466], ["H", 0.8333, 0.5, 0.3466], ["H", 0.0, 0.8333, 0.3466], ["H", 1.0, 0.3333, 0.3466], ["Ga", 0.001, 0.4995, 0.9993], ["Ga", 0.1652, 0.831, 0.0004], ["Ga", 0.0004, 0.0033, 0.0005], ["Ga", 0.1652, 0.3307, 0.9999], ["Ga", 0.331, 0.6665, 0.0004], ["Ga", 0.3305, 0.1641, 0.0003], ["Ga", 0.5022, 0.4994, 0.0008], ["Ga", 0.6627, 0.8295, 0.0007], ["Ga", 0.4994, 0.9977, 0.0003], ["Ga", 0.6646, 0.3321, 0.9989], ["Ga", 0.8317, 0.667, 0.999], ["Ga", 0.8302, 0.1696, 0.9989], ["N", 0.1657, 0.6659, 0.0143], ["N", 0.3325, 0.9977, 0.014], ["N", 0.1651, 0.166, 0.0147], ["N", 0.3329, 0.4997, 0.0134], ["N", 0.498, 0.8308, 0.0141], ["N", 0.4974, 0.3312, 0.0137], ["N", 0.6674, 0.6665, 0.0144], ["N", 0.8309, 0.0003, 0.0128], ["N", 0.6642, 0.1651, 0.0141], ["N", 0.8341, 0.5014, 0.0126], ["N", 0.9985, 0.8342, 0.0133], ["N", 0.9988, 0.3318, 0.0133], ["Ga", 0.1665, 0.6665, 0.0563], ["Ga", 0.3334, 0.9997, 0.0562], ["Ga", 0.1667, 0.1667, 0.0565], ["Ga", 0.3333, 0.4999, 0.056], ["Ga", 0.4997, 0.8331, 0.0564], ["Ga", 0.4999, 0.3328, 0.056], ["Ga", 0.6672, 0.6668, 0.0564], ["Ga", 0.8331, 0.0005, 0.0557], ["Ga", 0.6665, 0.1665, 0.056], ["Ga", 0.8336, 0.5003, 0.0555], ["Ga", 0.9997, 0.8334, 0.0559], ["Ga", 0.9998, 0.333, 0.0558], ["N", 0.0, 0.5, 0.0701], ["N", 0.1667, 0.8333, 0.0701], ["N", 0.0, 0.0, 0.0701], ["N", 0.1667, 0.3333, 0.0701], ["N", 0.3333, 0.6667, 0.0701], ["N", 0.3333, 0.1667, 0.0701], ["N", 0.5, 0.5, 0.0701], ["N", 0.6667, 0.8333, 0.0701], ["N", 0.5, 0.0, 0.0701], ["N", 0.6667, 0.3333, 0.0701], ["N", 0.8333, 0.6667, 0.0701], ["N", 0.8333, 0.1667, 0.0701], ["Ga", 0.0, 0.5, 0.1125], ["Ga", 0.1667, 0.8333, 0.1125], ["Ga", 0.0, 0.0, 0.1125], ["Ga", 0.1667, 0.3333, 0.1125], ["Ga", 0.3333, 0.6667, 0.1125], ["Ga", 0.3333, 0.1667, 0.1125], ["Ga", 0.5, 0.5, 0.1125], ["Ga", 0.6667, 0.8333, 0.1125], ["Ga", 0.5, 0.0, 0.1125], ["Ga", 0.6667, 0.3333, 0.1125], ["Ga", 0.8333, 0.6667, 0.1125], ["Ga", 0.8333, 0.1667, 0.1125], ["N", 0.1667, 0.6667, 0.1263], ["N", 0.3333, 1.0, 0.1263], ["N", 0.1667, 0.1667, 0.1263], ["N", 0.3333, 0.5, 0.1263], ["N", 0.5, 0.8333, 0.1263], ["N", 0.5, 0.3333, 0.1263], ["N", 0.6667, 0.6667, 0.1263], ["N", 0.8333, 1.0, 0.1263], ["N", 0.6667, 0.1667, 0.1263], ["N", 0.8333, 0.5, 0.1263], ["N", 0.0, 0.8333, 0.1263], ["N", 1.0, 0.3333, 0.1263], ["Ga", 0.1667, 0.6667, 0.1687], ["Ga", 0.3333, 1.0, 0.1687], ["Ga", 0.1667, 0.1667, 0.1687], ["Ga", 0.3333, 0.5, 0.1687], ["Ga", 0.5, 0.8333, 0.1687], ["Ga", 0.5, 0.3333, 0.1687], ["Ga", 0.6667, 0.6667, 0.1687], ["Ga", 0.8333, 1.0, 0.1687], ["Ga", 0.6667, 0.1667, 0.1687], ["Ga", 0.8333, 0.5, 0.1687], ["Ga", 0.0, 0.8333, 0.1687], ["Ga", 1.0, 0.3333, 0.1687], ["N", 0.0, 0.5, 0.1826], ["N", 0.1667, 0.8333, 0.1826], ["N", 0.0, 0.0, 0.1826], ["N", 0.1667, 0.3333, 0.1826], ["N", 0.3333, 0.6667, 0.1826], ["N", 0.3333, 0.1667, 0.1826], ["N", 0.5, 0.5, 0.1826], ["N", 0.6667, 0.8333, 0.1826], ["N", 0.5, 0.0, 0.1826], ["N", 0.6667, 0.3333, 0.1826], ["N", 0.8333, 0.6667, 0.1826], ["N", 0.8333, 0.1667, 0.1826], ["Ga", 0.0, 0.5, 0.2249], ["Ga", 0.1667, 0.8333, 0.2249], ["Ga", 0.0, 0.0, 0.2249], ["Ga", 0.1667, 0.3333, 0.2249], ["Ga", 0.3333, 0.6667, 0.2249], ["Ga", 0.3333, 0.1667, 0.2249], ["Ga", 0.5, 0.5, 0.2249], ["Ga", 0.6667, 0.8333, 0.2249], ["Ga", 0.5, 0.0, 0.2249], ["Ga", 0.6667, 0.3333, 0.2249], ["Ga", 0.8333, 0.6667, 0.2249], ["Ga", 0.8333, 0.1667, 0.2249], ["N", 0.1667, 0.6667, 0.2388], ["N", 0.3333, 1.0, 0.2388], ["N", 0.1667, 0.1667, 0.2388], ["N", 0.3333, 0.5, 0.2388], ["N", 0.5, 0.8333, 0.2388], ["N", 0.5, 0.3333, 0.2388], ["N", 0.6667, 0.6667, 0.2388], ["N", 0.8333, 1.0, 0.2388], ["N", 0.6667, 0.1667, 0.2388], ["N", 0.8333, 0.5, 0.2388], ["N", 0.0, 0.8333, 0.2388], ["N", 1.0, 0.3333, 0.2388], ["H", 0.3333, 1.0, 0.2609], ["H", 0.1667, 0.1667, 0.2609], ["H", 0.3333, 0.5, 0.2609], ["H", 0.5, 0.8333, 0.2609], ["H", 0.6667, 0.6667, 0.2609], ["H", 0.6667, 0.1667, 0.2609], ["H", 0.8333, 0.5, 0.2609], ["H", 0.0, 0.8333, 0.2609], ["H", 1.0, 0.3333, 0.2609], ["O", 0.4477, 0.4149, 0.8631], ["O", 0.8328, 0.1242, 0.8669], ["O", 0.0394, 0.2137, 0.7879], ["Sc", 0.4634, 0.6402, 0.771], ["Sc", 0.7407, 0.2406, 0.8583], ["Sc", 0.3698, 0.0661, 0.8337], ["O", 0.2647, 0.6014, 0.7687], ["O", 0.682, 0.1825, 0.7529], ["Sc", 0.2432, 0.0034, 0.7662], ["O", 0.1777, 0.8402, 0.648], ["O", 0.0976, 0.1936, 0.8925], ["O", 0.5389, 0.1943, 0.8563], ["Sc", 0.8494, 0.4716, 0.8095], ["Sc", 0.0104, 0.8281, 0.8292], ["O", 0.3298, 0.2095, 0.8199], ["O", 0.7472, 0.332, 0.8984], ["O", 0.6757, 0.3429, 0.646], ["Sc", 0.8682, 0.2373, 0.777], ["Ti", 0.9348, 0.0488, 0.8778], ["O", 0.2971, 0.1287, 0.9613], ["O", 0.3423, 0.4177, 0.7805], ["O", 0.8671, 0.9152, 0.9078], ["O", 0.6626, 0.3214, 0.9604], ["O", 0.6293, 0.4182, 0.8035], ["Sc", 0.1759, 0.173, 0.6733], ["O", 0.0001, 0.6673, 0.6966], ["O", 0.4755, 0.1515, 0.9146], ["Sc", 0.2605, 0.3862, 0.8778], ["Sc", 0.0128, 0.3478, 0.6985], ["Sc", 0.8441, 0.512, 0.6694], ["O", 0.4894, 0.4878, 0.6469], ["O", 0.0092, 0.0091, 0.6471], ["O", 0.2044, 0.1481, 0.7475], ["Sc", 0.189, 0.1794, 0.9339], ["O", 0.0417, 0.5071, 0.9604], ["O", 0.8163, 0.1637, 0.9587], ["Sc", 0.1535, 0.8119, 0.8861], ["Sc", 0.3427, 0.0076, 0.6752], ["Sc", 0.3497, 0.5104, 0.6733], ["O", 0.1948, 0.5408, 0.6997], ["O", 0.4887, 0.9791, 0.9599], ["O", 0.1913, 0.3246, 0.9604], ["Sc", 0.3766, 0.343, 0.7426], ["Sc", 0.5123, 0.8335, 0.6713], ["Sc", 0.0038, 0.8471, 0.9404], ["O", 0.6772, 0.487, 0.6968], ["O", 0.5779, 0.6351, 0.803], ["O", 0.49, 0.8161, 0.748], ["O", 0.8302, 0.6952, 0.9586], ["O", 0.5235, 0.1834, 0.6929], ["O", 0.1825, 0.3415, 0.6501], ["O", 0.9979, 0.0115, 0.9589], ["O", 0.8356, 0.1668, 0.6473], ["Sc", 0.6618, 0.6515, 0.9334], ["Sc", 0.6775, 0.1729, 0.6685], ["O", 0.4102, 0.0404, 0.7924], ["O", 0.6997, 0.5416, 0.901], ["Sc", 0.9633, 0.67, 0.7415], ["O", 0.3307, 0.6656, 0.9592], ["O", 0.161, 0.9619, 0.9112], ["O", 0.9906, 0.9969, 0.8445], ["O", 0.3413, 0.8354, 0.6944], ["Sc", 0.1737, 0.6723, 0.6704], ["Sc", 0.6634, 0.1918, 0.9339], ["O", 0.3475, 0.3442, 0.6967], ["Sc", 0.6781, 0.3345, 0.7261], ["Sc", 0.5093, 0.3442, 0.6704], ["Sc", 0.5285, 0.326, 0.8919], ["Sc", 0.8384, 0.0014, 0.6702], ["O", 0.5206, 0.521, 0.9609], ["O", 0.2074, 0.5063, 0.9101], ["O", 0.8181, 0.0354, 0.7568], ["O", 0.0241, 0.6325, 0.9108], ["O", 0.8305, 0.7326, 0.7441], ["O", 0.2078, 0.8851, 0.8466], ["Sc", 0.4539, 0.4253, 0.8202], ["Sc", 0.6498, 0.9981, 0.7374], ["O", 0.5031, 0.0052, 0.6475], ["Ti", 0.4905, 0.8276, 0.931], ["O", 0.2121, 0.3737, 0.8344], ["O", 0.3176, 0.8116, 0.9139], ["O", 0.3392, 0.6699, 0.6474], ["Sc", 0.1667, 0.4285, 0.7942], ["O", 0.9919, 0.4354, 0.7935], ["O", 0.0036, 0.3096, 0.7396], ["O", 0.8969, 0.6717, 0.8018], ["O", 0.3532, 0.3454, 0.914], ["O", 0.6738, 0.0085, 0.6939], ["O", 0.8589, 0.4554, 0.8523], ["O", 0.5527, 0.5611, 0.7448], ["O", 0.6379, 0.9805, 0.9165], ["Sc", 0.806, 0.9971, 0.941], ["O", 0.4996, 0.2701, 0.75], ["O", 0.8614, 0.6744, 0.6465], ["O", 0.7416, 0.2419, 0.8105], ["O", 0.8051, 0.48, 0.7559], ["O", 0.0093, 0.1586, 0.6968], ["Sc", 0.0025, 0.8407, 0.673], ["O", 0.3432, 0.1726, 0.6481], ["Sc", 0.289, 0.7239, 0.735], ["Sc", 0.3481, 0.4954, 0.9402], ["Sc", 0.3345, 0.9951, 0.9383], ["Ti", 0.1605, 0.6126, 0.9336], ["O", 0.6723, 0.8618, 0.6455], ["Sc", 0.7115, 0.6017, 0.778], ["Ti", 0.8568, 0.5405, 0.8877], ["O", 0.1525, 0.8205, 0.9602], ["O", 0.8236, 0.3384, 0.6953], ["O", 0.8408, 0.845, 0.6919], ["O", 0.1116, 0.9727, 0.7971], ["O", 0.5128, 0.6769, 0.6932], ["O", 0.6535, 0.8266, 0.9597], ["Sc", 0.1277, 0.1499, 0.8166], ["Sc", 0.0151, 0.1318, 0.7425], ["O", 0.0102, 0.5128, 0.6483], ["Sc", 0.5779, 0.226, 0.7858], ["Sc", 0.6817, 0.6692, 0.7102], ["O", 0.9519, 0.7186, 0.8682], ["O", 0.5027, 0.6785, 0.9162], ["O", 0.1727, 0.8089, 0.749], ["O", 0.1746, 0.0042, 0.6917]]}, "structure_after_r2scan": {"lattice_angstrom": [[9.567, 5.524, 0.0], [-9.567, 5.524, 0.0], [0.0, 0.0, 46.187]], "sites_fractional": [["Ga", 0.0013, 0.4999, 0.6081], ["Ga", 0.1679, 0.8347, 0.6077], ["Ga", 0.0022, 0.0018, 0.6069], ["Ga", 0.1683, 0.3355, 0.6099], ["Ga", 0.3346, 0.6669, 0.6068], ["Ga", 0.3351, 0.1681, 0.6075], ["Ga", 0.5007, 0.5011, 0.6076], ["Ga", 0.6684, 0.8357, 0.6067], ["Ga", 0.5004, 0.9998, 0.6071], ["Ga", 0.6685, 0.335, 0.6057], ["Ga", 0.8359, 0.6686, 0.6074], ["Ga", 0.8367, 0.1678, 0.6078], ["N", 0.1674, 0.6676, 0.594], ["N", 0.3343, 0.0012, 0.5938], ["N", 0.1692, 0.17, 0.5943], ["N", 0.3334, 0.5001, 0.5938], ["N", 0.4999, 0.8337, 0.5932], ["N", 0.501, 0.3343, 0.5934], ["N", 0.6682, 0.6676, 0.594], ["N", 0.8364, 0.002, 0.5932], ["N", 0.6684, 0.1668, 0.5937], ["N", 0.8362, 0.5014, 0.5934], ["N", 0.0026, 0.8356, 0.5935], ["N", 0.003, 0.3349, 0.5944], ["Ga", 0.1666, 0.6668, 0.5515], ["Ga", 0.3334, 0.0002, 0.5514], ["Ga", 0.1671, 0.1677, 0.5518], ["Ga", 0.3329, 0.4995, 0.5516], ["Ga", 0.4998, 0.8334, 0.5511], ["Ga", 0.4998, 0.3334, 0.5512], ["Ga", 0.6669, 0.6667, 0.5515], ["Ga", 0.8339, 0.0005, 0.5512], ["Ga", 0.6671, 0.1664, 0.5514], ["Ga", 0.8343, 0.5005, 0.5512], ["Ga", 0.0005, 0.8338, 0.5513], ["Ga", 0.0009, 0.3337, 0.5519], ["N", 0.0, 0.5, 0.5374], ["N", 0.1667, 0.8333, 0.5374], ["N", 0.0, 0.0, 0.5374], ["N", 0.1667, 0.3333, 0.5374], ["N", 0.3333, 0.6667, 0.5374], ["N", 0.3333, 0.1667, 0.5374], ["N", 0.5, 0.5, 0.5374], ["N", 0.6667, 0.8333, 0.5374], ["N", 0.5, 0.0, 0.5374], ["N", 0.6667, 0.3333, 0.5374], ["N", 0.8333, 0.6667, 0.5374], ["N", 0.8333, 0.1667, 0.5374], ["Ga", 0.0, 0.5, 0.495], ["Ga", 0.1667, 0.8333, 0.495], ["Ga", 0.0, 0.0, 0.495], ["Ga", 0.1667, 0.3333, 0.495], ["Ga", 0.3333, 0.6667, 0.495], ["Ga", 0.3333, 0.1667, 0.495], ["Ga", 0.5, 0.5, 0.495], ["Ga", 0.6667, 0.8333, 0.495], ["Ga", 0.5, 0.0, 0.495], ["Ga", 0.6667, 0.3333, 0.495], ["Ga", 0.8333, 0.6667, 0.495], ["Ga", 0.8333, 0.1667, 0.495], ["N", 0.1667, 0.6667, 0.4812], ["N", 0.3333, 1.0, 0.4812], ["N", 0.1667, 0.1667, 0.4812], ["N", 0.3333, 0.5, 0.4812], ["N", 0.5, 0.8333, 0.4812], ["N", 0.5, 0.3333, 0.4812], ["N", 0.6667, 0.6667, 0.4812], ["N", 0.8333, 1.0, 0.4812], ["N", 0.6667, 0.1667, 0.4812], ["N", 0.8333, 0.5, 0.4812], ["N", 0.0, 0.8333, 0.4812], ["N", 1.0, 0.3333, 0.4812], ["Ga", 0.1667, 0.6667, 0.4388], ["Ga", 0.3333, 1.0, 0.4388], ["Ga", 0.1667, 0.1667, 0.4388], ["Ga", 0.3333, 0.5, 0.4388], ["Ga", 0.5, 0.8333, 0.4388], ["Ga", 0.5, 0.3333, 0.4388], ["Ga", 0.6667, 0.6667, 0.4388], ["Ga", 0.8333, 1.0, 0.4388], ["Ga", 0.6667, 0.1667, 0.4388], ["Ga", 0.8333, 0.5, 0.4388], ["Ga", 0.0, 0.8333, 0.4388], ["Ga", 1.0, 0.3333, 0.4388], ["N", 0.0, 0.5, 0.4249], ["N", 0.1667, 0.8333, 0.4249], ["N", 0.0, 0.0, 0.4249], ["N", 0.1667, 0.3333, 0.4249], ["N", 0.3333, 0.6667, 0.4249], ["N", 0.3333, 0.1667, 0.4249], ["N", 0.5, 0.5, 0.4249], ["N", 0.6667, 0.8333, 0.4249], ["N", 0.5, 0.0, 0.4249], ["N", 0.6667, 0.3333, 0.4249], ["N", 0.8333, 0.6667, 0.4249], ["N", 0.8333, 0.1667, 0.4249], ["Ga", 0.0, 0.5, 0.3825], ["Ga", 0.1667, 0.8333, 0.3825], ["Ga", 0.0, 0.0, 0.3825], ["Ga", 0.1667, 0.3333, 0.3825], ["Ga", 0.3333, 0.6667, 0.3825], ["Ga", 0.3333, 0.1667, 0.3825], ["Ga", 0.5, 0.5, 0.3825], ["Ga", 0.6667, 0.8333, 0.3825], ["Ga", 0.5, 0.0, 0.3825], ["Ga", 0.6667, 0.3333, 0.3825], ["Ga", 0.8333, 0.6667, 0.3825], ["Ga", 0.8333, 0.1667, 0.3825], ["N", 0.1667, 0.6667, 0.3687], ["N", 0.3333, 1.0, 0.3687], ["N", 0.1667, 0.1667, 0.3687], ["N", 0.3333, 0.5, 0.3687], ["N", 0.5, 0.8333, 0.3687], ["N", 0.5, 0.3333, 0.3687], ["N", 0.6667, 0.6667, 0.3687], ["N", 0.8333, 1.0, 0.3687], ["N", 0.6667, 0.1667, 0.3687], ["N", 0.8333, 0.5, 0.3687], ["N", 0.0, 0.8333, 0.3687], ["N", 1.0, 0.3333, 0.3687], ["H", 0.3333, 1.0, 0.3466], ["H", 0.1667, 0.1667, 0.3466], ["H", 0.3333, 0.5, 0.3466], ["H", 0.5, 0.8333, 0.3466], ["H", 0.6667, 0.6667, 0.3466], ["H", 0.6667, 0.1667, 0.3466], ["H", 0.8333, 0.5, 0.3466], ["H", 0.0, 0.8333, 0.3466], ["H", 1.0, 0.3333, 0.3466], ["Ga", 0.0007, 0.4988, 0.9993], ["Ga", 0.1634, 0.8304, 0.0006], ["Ga", 0.9993, 0.0029, 0.0006], ["Ga", 0.1651, 0.3303, 0.0], ["Ga", 0.3302, 0.6655, 0.0002], ["Ga", 0.3294, 0.163, 0.0003], ["Ga", 0.5016, 0.4991, 0.0007], ["Ga", 0.6621, 0.829, 0.0006], ["Ga", 0.4981, 0.9967, 0.0003], ["Ga", 0.6638, 0.3312, 0.9989], ["Ga", 0.8307, 0.6665, 0.9992], ["Ga", 0.829, 0.1687, 0.9991], ["N", 0.1654, 0.6656, 0.0142], ["N", 0.3315, 0.9969, 0.0141], ["N", 0.1646, 0.1655, 0.0147], ["N", 0.3326, 0.4994, 0.0134], ["N", 0.4973, 0.83, 0.0141], ["N", 0.4967, 0.3307, 0.0136], ["N", 0.6666, 0.6661, 0.0144], ["N", 0.8299, 0.9996, 0.013], ["N", 0.6631, 0.1643, 0.0142], ["N", 0.8337, 0.5009, 0.0125], ["N", 0.9972, 0.8339, 0.0135], ["N", 0.9984, 0.3311, 0.0133], ["Ga", 0.1666, 0.6665, 0.0562], ["Ga", 0.3334, 0.9997, 0.0561], ["Ga", 0.1666, 0.1667, 0.0565], ["Ga", 0.3332, 0.5, 0.0559], ["Ga", 0.4995, 0.833, 0.0562], ["Ga", 0.4997, 0.3327, 0.0559], ["Ga", 0.6671, 0.6668, 0.0564], ["Ga", 0.8329, 0.0004, 0.0558], ["Ga", 0.6663, 0.1664, 0.056], ["Ga", 0.8335, 0.5003, 0.0554], ["Ga", 0.9995, 0.8333, 0.0559], ["Ga", 0.9997, 0.3329, 0.0558], ["N", 0.0, 0.5, 0.0701], ["N", 0.1667, 0.8333, 0.0701], ["N", 0.0, 0.0, 0.0701], ["N", 0.1667, 0.3333, 0.0701], ["N", 0.3333, 0.6667, 0.0701], ["N", 0.3333, 0.1667, 0.0701], ["N", 0.5, 0.5, 0.0701], ["N", 0.6667, 0.8333, 0.0701], ["N", 0.5, 0.0, 0.0701], ["N", 0.6667, 0.3333, 0.0701], ["N", 0.8333, 0.6667, 0.0701], ["N", 0.8333, 0.1667, 0.0701], ["Ga", 0.0, 0.5, 0.1125], ["Ga", 0.1667, 0.8333, 0.1125], ["Ga", 0.0, 0.0, 0.1125], ["Ga", 0.1667, 0.3333, 0.1125], ["Ga", 0.3333, 0.6667, 0.1125], ["Ga", 0.3333, 0.1667, 0.1125], ["Ga", 0.5, 0.5, 0.1125], ["Ga", 0.6667, 0.8333, 0.1125], ["Ga", 0.5, 0.0, 0.1125], ["Ga", 0.6667, 0.3333, 0.1125], ["Ga", 0.8333, 0.6667, 0.1125], ["Ga", 0.8333, 0.1667, 0.1125], ["N", 0.1667, 0.6667, 0.1263], ["N", 0.3333, 1.0, 0.1263], ["N", 0.1667, 0.1667, 0.1263], ["N", 0.3333, 0.5, 0.1263], ["N", 0.5, 0.8333, 0.1263], ["N", 0.5, 0.3333, 0.1263], ["N", 0.6667, 0.6667, 0.1263], ["N", 0.8333, 1.0, 0.1263], ["N", 0.6667, 0.1667, 0.1263], ["N", 0.8333, 0.5, 0.1263], ["N", 0.0, 0.8333, 0.1263], ["N", 1.0, 0.3333, 0.1263], ["Ga", 0.1667, 0.6667, 0.1687], ["Ga", 0.3333, 1.0, 0.1687], ["Ga", 0.1667, 0.1667, 0.1687], ["Ga", 0.3333, 0.5, 0.1687], ["Ga", 0.5, 0.8333, 0.1687], ["Ga", 0.5, 0.3333, 0.1687], ["Ga", 0.6667, 0.6667, 0.1687], ["Ga", 0.8333, 1.0, 0.1687], ["Ga", 0.6667, 0.1667, 0.1687], ["Ga", 0.8333, 0.5, 0.1687], ["Ga", 0.0, 0.8333, 0.1687], ["Ga", 1.0, 0.3333, 0.1687], ["N", 0.0, 0.5, 0.1826], ["N", 0.1667, 0.8333, 0.1826], ["N", 0.0, 0.0, 0.1826], ["N", 0.1667, 0.3333, 0.1826], ["N", 0.3333, 0.6667, 0.1826], ["N", 0.3333, 0.1667, 0.1826], ["N", 0.5, 0.5, 0.1826], ["N", 0.6667, 0.8333, 0.1826], ["N", 0.5, 0.0, 0.1826], ["N", 0.6667, 0.3333, 0.1826], ["N", 0.8333, 0.6667, 0.1826], ["N", 0.8333, 0.1667, 0.1826], ["Ga", 0.0, 0.5, 0.2249], ["Ga", 0.1667, 0.8333, 0.2249], ["Ga", 0.0, 0.0, 0.2249], ["Ga", 0.1667, 0.3333, 0.2249], ["Ga", 0.3333, 0.6667, 0.2249], ["Ga", 0.3333, 0.1667, 0.2249], ["Ga", 0.5, 0.5, 0.2249], ["Ga", 0.6667, 0.8333, 0.2249], ["Ga", 0.5, 0.0, 0.2249], ["Ga", 0.6667, 0.3333, 0.2249], ["Ga", 0.8333, 0.6667, 0.2249], ["Ga", 0.8333, 0.1667, 0.2249], ["N", 0.1667, 0.6667, 0.2388], ["N", 0.3333, 1.0, 0.2388], ["N", 0.1667, 0.1667, 0.2388], ["N", 0.3333, 0.5, 0.2388], ["N", 0.5, 0.8333, 0.2388], ["N", 0.5, 0.3333, 0.2388], ["N", 0.6667, 0.6667, 0.2388], ["N", 0.8333, 1.0, 0.2388], ["N", 0.6667, 0.1667, 0.2388], ["N", 0.8333, 0.5, 0.2388], ["N", 0.0, 0.8333, 0.2388], ["N", 1.0, 0.3333, 0.2388], ["H", 0.3333, 1.0, 0.2609], ["H", 0.1667, 0.1667, 0.2609], ["H", 0.3333, 0.5, 0.2609], ["H", 0.5, 0.8333, 0.2609], ["H", 0.6667, 0.6667, 0.2609], ["H", 0.6667, 0.1667, 0.2609], ["H", 0.8333, 0.5, 0.2609], ["H", 0.0, 0.8333, 0.2609], ["H", 1.0, 0.3333, 0.2609], ["O", 0.4392, 0.4022, 0.8629], ["O", 0.8261, 0.1142, 0.8685], ["O", 0.0301, 0.2042, 0.7876], ["Sc", 0.455, 0.6311, 0.771], ["Sc", 0.732, 0.2293, 0.8581], ["Sc", 0.3613, 0.0531, 0.8332], ["O", 0.2558, 0.5907, 0.7682], ["O", 0.6744, 0.1743, 0.7528], ["Sc", 0.2354, 0.9936, 0.7659], ["O", 0.1733, 0.8363, 0.6481], ["O", 0.0907, 0.1831, 0.8933], ["O", 0.53, 0.1807, 0.8562], ["Sc", 0.8397, 0.4616, 0.8095], ["Sc", 0.0028, 0.8189, 0.8294], ["O", 0.3236, 0.1986, 0.8196], ["O", 0.7369, 0.3228, 0.898], ["O", 0.6708, 0.3384, 0.6462], ["Sc", 0.8601, 0.2292, 0.7768], ["Ti", 0.9295, 0.0386, 0.8779], ["O", 0.2929, 0.1239, 0.9616], ["O", 0.3335, 0.4076, 0.7805], ["O", 0.8608, 0.9062, 0.9083], ["O", 0.6595, 0.3181, 0.9605], ["O", 0.62, 0.4078, 0.8035], ["Sc", 0.1709, 0.1679, 0.6732], ["O", 0.9937, 0.6614, 0.6966], ["O", 0.469, 0.1463, 0.9151], ["Sc", 0.2529, 0.3746, 0.8776], ["Sc", 0.0064, 0.3416, 0.6981], ["Sc", 0.8385, 0.5069, 0.6695], ["O", 0.4853, 0.4839, 0.6471], ["O", 0.0044, 0.0041, 0.6474], ["O", 0.1957, 0.14, 0.7482], ["Sc", 0.1854, 0.1757, 0.9343], ["O", 0.042, 0.5043, 0.9606], ["O", 0.8101, 0.159, 0.9592], ["Sc", 0.1456, 0.8029, 0.8862], ["Sc", 0.3381, 0.0026, 0.675], ["Sc", 0.3441, 0.5054, 0.6734], ["O", 0.1884, 0.5356, 0.6997], ["O", 0.483, 0.9747, 0.9601], ["O", 0.1912, 0.3234, 0.9607], ["Sc", 0.3684, 0.3342, 0.7426], ["Sc", 0.5069, 0.8285, 0.6714], ["Sc", 0.9982, 0.8457, 0.9404], ["O", 0.6712, 0.4809, 0.697], ["O", 0.5682, 0.6246, 0.8031], ["O", 0.4828, 0.8075, 0.7482], ["O", 0.827, 0.6933, 0.959], ["O", 0.5183, 0.1784, 0.6929], ["O", 0.178, 0.3373, 0.6502], ["O", 0.9936, 0.0101, 0.9592], ["O", 0.8325, 0.1635, 0.6477], ["Sc", 0.6607, 0.6503, 0.9331], ["Sc", 0.6729, 0.1679, 0.6686], ["O", 0.4019, 0.0285, 0.792], ["O", 0.6944, 0.5343, 0.9016], ["Sc", 0.9557, 0.6601, 0.7416], ["O", 0.3288, 0.6608, 0.9591], ["O", 0.1554, 0.9548, 0.9113], ["O", 0.9872, 0.9903, 0.8446], ["O", 0.3362, 0.8306, 0.6943], ["Sc", 0.1681, 0.6676, 0.6705], ["Sc", 0.6573, 0.1869, 0.934], ["O", 0.3419, 0.3388, 0.6966], ["Sc", 0.6704, 0.3263, 0.7261], ["Sc", 0.5042, 0.3394, 0.6705], ["Sc", 0.5236, 0.318, 0.8916], ["Sc", 0.8333, 0.9959, 0.6706], ["O", 0.5196, 0.5209, 0.961], ["O", 0.2053, 0.4984, 0.9098], ["O", 0.81, 0.0269, 0.7563], ["O", 0.0189, 0.6201, 0.9102], ["O", 0.8223, 0.7216, 0.7443], ["O", 0.1996, 0.8734, 0.8467], ["Sc", 0.445, 0.4151, 0.8199], ["Sc", 0.6411, 0.9899, 0.7373], ["O", 0.4988, 0.001, 0.6475], ["Ti", 0.486, 0.8232, 0.9313], ["O", 0.2047, 0.3616, 0.8342], ["O", 0.3097, 0.803, 0.9145], ["O", 0.3345, 0.6658, 0.6475], ["Sc", 0.1587, 0.419, 0.7942], ["O", 0.9837, 0.4255, 0.794], ["O", 0.996, 0.3034, 0.7394], ["O", 0.8861, 0.6617, 0.8024], ["O", 0.3491, 0.3394, 0.914], ["O", 0.6684, 0.0033, 0.6939], ["O", 0.8497, 0.4454, 0.8524], ["O", 0.5452, 0.5527, 0.7448], ["O", 0.6326, 0.9774, 0.9168], ["Sc", 0.8014, 0.9954, 0.9407], ["O", 0.4913, 0.2612, 0.7501], ["O", 0.8572, 0.6703, 0.6466], ["O", 0.7332, 0.2325, 0.8105], ["O", 0.7971, 0.4704, 0.7564], ["O", 0.0045, 0.1533, 0.697], ["Sc", 0.9974, 0.8356, 0.6733], ["O", 0.3386, 0.1679, 0.6482], ["Sc", 0.2823, 0.7148, 0.7347], ["Sc", 0.3475, 0.4912, 0.9397], ["Sc", 0.328, 0.9886, 0.9383], ["Ti", 0.1574, 0.6049, 0.933], ["O", 0.6678, 0.8573, 0.6457], ["Sc", 0.7024, 0.592, 0.7781], ["Ti", 0.8501, 0.5322, 0.8876], ["O", 0.1459, 0.8198, 0.9606], ["O", 0.8174, 0.3329, 0.6955], ["O", 0.8357, 0.8397, 0.6924], ["O", 0.1047, 0.9612, 0.7972], ["O", 0.506, 0.6719, 0.6935], ["O", 0.6518, 0.8258, 0.9598], ["Sc", 0.1216, 0.1398, 0.8156], ["Sc", 0.0072, 0.1253, 0.7424], ["O", 0.0053, 0.5082, 0.6485], ["Sc", 0.5684, 0.2156, 0.7858], ["Sc", 0.6748, 0.6625, 0.7104], ["O", 0.9443, 0.7109, 0.8687], ["O", 0.5008, 0.6763, 0.9164], ["O", 0.1648, 0.7985, 0.7491], ["O", 0.1704, 0.9999, 0.6918]]}, "definitions": "The barrier for holes is the channel's valence edge less the insulator's, and that for electrons is the insulator's conduction edge less the channel's. By our own rule, the glass's valence edge passes over one filled level for every 20 anions, which in oxides usually puts it 0.2 to 0.7 eV under the highest, and with nitrogen can put it further. Its conduction edge passes over up to as many empty levels that are spread over fewer than ten atoms.", "run_times": ["r²SCAN and HSE06 on the channel's crystal (4 atoms): 11 s on 16 vCPUs (Intel Xeon).", "melt, quench and vibrations of the glass with PET-MAD, 6 runs (107 atoms): 843 to 2,579 s each on 4 vCPUs (AMD EPYC, Intel Xeon).", "r²SCAN relaxation of the glass in the DFT code, 6 runs (107 atoms): 112 to 382 s each on 16 vCPUs (AMD EPYC, Intel Xeon).", "levels of the glass in the DFT code, once with HSE06 and twice with dielectric-dependent PBE0, 6 runs (107 atoms): 259 to 452 s each on 16 vCPUs (AMD EPYC, Intel Xeon).", "melt and quench of the insulator on the channel with PET-MAD, 10 runs (289 atoms): 601 to 1,512 s each on 16 vCPUs (AMD EPYC, Intel Xeon).", "r²SCAN relaxation of the stack in the DFT code, 10 runs (379 atoms): 376 to 1,057 s each on 16 vCPUs (AMD EPYC, Intel Xeon)."]}